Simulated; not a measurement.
{"formula": "Ti4In3Al", "space_group": "P4/mmm", "property": "magnetic ground state among collinear orders", "method": {"name": "r²SCAN", "program": "dft", "known_error": "On metals with no moment on V to Ni or in an f shell in our tests, it told rightly whether a magnet has a net moment or is an antiferromagnet in 4 of 7, gave moments to 7 of 18 that have no magnetic order, and made weak magnets' moments several times too large. Its competing phases and elements may have used one too. Put on one zero, their energies agreed within 0.13 meV per atom in nine of ten, but about one magnetic run in fifty ended in another state."}, "notes": ["The moments are spins alone, and a site's is that within a sphere whose radius is about 0.4 of its atom's shortest bond.", "A label such as Ti1 counts that element's sites, in the structure's order.", "r²SCAN can give a metal moments that are too large, or that the real one lacks, and can choose the wrong order."], "caution": "Some of these results are doubtful; see the notes after them.", "values": {"magnetic_order": "antiferromagnetic", "kind_of_order_is_decided_in_this_method": true, "net_moment_μB_per_formula_unit": 0.0, "site_moments_μB": {"Ti1": [0.89, -0.89]}, "list_of_orders": [{"order": "the ground state's order (spins opposed in half of the Ti1–Ti1 pairs at 2.94 Å, all at 4.15 Å and all at 4.36 Å)", "energy_meV_per_magnetic_atom": -22}, {"order": "spins opposed in half of the Ti1–Ti1 pairs at 2.94 Å, all at 4.15 Å and none at 4.36 Å", "energy_meV_per_magnetic_atom": -22}, {"order": "spins opposed in none of the Ti1–Ti1 pairs at 2.94 Å, all of the Ti2–Ti2 pairs at 3.80 Å, none of the Ti1–Ti1 pairs at 4.15 Å and all at 4.36 Å (0.2 to 1.0 μB on Ti)", "energy_meV_per_magnetic_atom": -17.9}, {"order": "spins opposed in all of the Ti1–Ti1 pairs at 2.94 Å, all of the Ti2–Ti2 pairs at 3.80 Å, none of the Ti1–Ti1 pairs at 4.15 Å and all at 4.36 Å (0.6 μB on Ti)", "energy_meV_per_magnetic_atom": -16.1}, {"order": "parallel spins (0.5 μB on only half of the Ti)", "energy_meV_per_magnetic_atom": 0}]}, "structure": {"cell": {"a": 2.936, "c": 17.036}, "sites": [["Ti", "2g", 0, 0, 0.1289], ["Ti", "2g", 0, 0, 0.3885], ["In", "1c", 0.5, 0.5, 0], ["In", "2h", 0.5, 0.5, 0.2584], ["Al", "1d", 0.5, 0.5, 0.5]], "relaxed_in": "r²SCAN", "starting_structure": "a calculated one from the Alexandria database"}, "ground_state": {"method": "r²SCAN", "program": "dft", "energy_above_hull_meV_per_atom": 5}, "notes_on_the_results": {"notes": ["By their coarse meshes of k-points, the list's energies can be several meV off.", "Spins are opposed in half of the Ti1–Ti1 pairs at 2.94 Å and in all at 4.15 Å. The spins form (102) layers 1.4 Å apart, two up and two down.", "This is the lowest state found from 15 collinear starts. The list's distances and energies, per magnetic atom, are from rougher runs with fewer k-points, on the structure relaxed from parallel spins. With the two compared states relaxed and with the full k-points, this state lies 24 meV per magnetic atom below the state without moments. The list leaves out further states, from −14.4 up. The atoms that count as magnetic here are half of the Ti.", "In its magnetic order, a distortion strains the crystal by up to 0.4%, which is averaged out in the structure that is given."]}}